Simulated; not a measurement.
{"formula": "SrCa2MgPd", "space_group": "P4/mmm", "property": "relaxed structure and formation energy", "method": {"name": "r²SCAN", "program": "dft", "known_error": "On alloys and other crystals with few anions or none in our tests, it missed measured formation enthalpies by 0.05 eV per atom and volumes by 1.5% on average. Its competing phases and elements may have used any of our builds. Put on one zero, their energies agreed within 0.13 meV per atom in nine of ten, but about one magnetic run in fifty ended in another state."}, "notes": ["A learned potential took the relaxation's first steps, and DFT finished it. No distortion of lower symmetry was looked for, except any that an order of spins or orbitals brings, so the crystal may be unstable against one.", "The hull is built from a list of measured and predicted phases of these elements, in the same method. Most of those were relaxed by a learned potential and then loosely by DFT, which in a few left the potential's cell as it was.", "In our tests the cohesive energies of 22 transition metals missed by 0.4 eV per atom on average, and a compound carries its elements' errors in proportion.", "The states at the Fermi level are averaged over about 0.1 eV.", "Our list of phases has no other structure of this formula, so none was compared.", "r²SCAN can give a metal moments that are too large, or that the real one lacks, and can choose the wrong order."], "values": {"formation_energy_eV_per_atom": -0.283, "energy_above_hull_meV_per_atom": 86, "cohesive_energy_eV_per_atom": 2.64, "band_gap_eV": 0.0, "states_at_fermi_level_per_eV_per_atom": 0.57, "unenhanced_sommerfeld_coefficient_mJ_per_K2_per_mol_of_atoms": 1.34, "density_g_per_cm3": 2.94, "volume_Å3_per_atom": 33.69, "magnetic_order": "ferromagnetic", "kind_of_order_is_decided_in_this_method": true, "net_moment_μB_per_formula_unit": 0.43, "dimensions_of_bonding": 3, "is_polar": false, "nearest_neighbours_Å": {"Mg–Pd": 2.69, "Ca–Pd": 2.8, "Sr–Ca": 3.88}, "neighbours": {"Sr": "8 Ca at 3.88 Å and 4 Mg at 3.95 Å [cuboctahedron]", "Ca": "2 Pd at 2.80 Å (180° apart), 4 Sr at 3.88 Å and 4 Mg at 3.88 Å", "Mg": "2 Pd at 2.69 Å (180° apart), 8 Ca at 3.88 Å and 4 Sr at 3.95 Å", "Pd": "2 Mg at 2.69 Å and 4 Ca at 2.80 Å"}, "shortest_distances_of_other_pairs_Å": {"Ca–Ca": 3.95}, "lowest_mixture_of_other_formulas": [{"formula": "Ca5Pd2", "space_group": "C2/c", "share_of_atoms": 0.35, "formation_energy_eV_per_atom": -0.484, "structure_is_from": "the Materials Project"}, {"formula": "CaMgPd", "space_group": "Pnma", "share_of_atoms": 0.3, "formation_energy_eV_per_atom": -0.6, "structure_is_from": "the Materials Project"}, {"formula": "Sr", "share_of_atoms": 0.2}, {"formula": "CaMg2", "space_group": "P6_3/mmc", "share_of_atoms": 0.15, "formation_energy_eV_per_atom": -0.131, "structure_is_from": "the Materials Project"}], "energy_above_that_mixture_meV_per_atom": 86}, "structure": {"cell": {"a": 5.593, "c": 5.386}, "sites": [["Sr", "1a", 0, 0, 0], ["Ca", "2e", 0, 0.5, 0.5], ["Mg", "1c", 0.5, 0.5, 0], ["Pd", "1d", 0.5, 0.5, 0.5]], "relaxed_in": "r²SCAN", "before_relaxation": {"source": "a calculated one from the Alexandria database", "space_group": "P4/mmm", "cell": {"a": 5.647, "c": 5.331}, "sites": [["Sr", "1a", 0, 0, 0], ["Ca", "2e", 0, 0.5, 0.5], ["Mg", "1c", 0.5, 0.5, 0], ["Pd", "1d", 0.5, 0.5, 0.5]]}}, "notes_on_the_results": {"notes": ["The formation energy is relative to fcc Sr (ferromagnetic in r²SCAN, unlike the real metal; the moments lower that metal by about 8 meV per Sr atom), fcc Ca, hcp Mg and fcc Pd (ferromagnetic in r²SCAN, unlike the real metal; the moments lower that metal by about 10 meV per Pd atom)."]}, "run_times": {"relaxation_and_ground_state": ["The learned potential PET-MAD, first guess at the structure, which DFT may not use (5 atoms): 9 s on 4 vCPUs (AMD EPYC).", "r²SCAN single point, 12 runs: from 5 s (5 atoms, 200 k-points, light settings) to 71 s (10 atoms, 128 k-points, spin-polarised, light settings) on 4 vCPUs, summing to 5.3 min.", "r²SCAN relaxation (5 atoms, 250 k-points, spin-polarised, 5 steps): 10 s on 16 vCPUs (Intel Xeon).", "r²SCAN relaxation (5 atoms, 250 k-points, 3 steps): 8 s on 4 vCPUs (AMD EPYC).", "r²SCAN single point with band energies (5 atoms, 588 k-points, bands at 128 k-points, spin-polarised): 7 s on 16 vCPUs (AMD EPYC).", "Together these used 27 vCPU-minutes."]}}